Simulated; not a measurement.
{"formula": "CuScSnSe3", "space_group": "P2_1/m", "property": "Mössbauer parameters", "of": {"nucleus": "119Sn"}, "method": {"name": "r²SCAN", "program": "dft", "known_error": "In our tests its isomer shifts missed 27 measured ones by 0.12 mm/s on average, and its splittings were typically a quarter off, and too large for tin(II)."}, "notes": ["The parameters are for atoms at rest. Velocities are for the γ ray of 23.87 keV. The splitting has the sign of eQVzz, for the excited level's tabulated quadrupole moment Q of −132 mb (Stone, IAEA, INDC(NDS)-0833, 2021).", "The isomer shift is against CaSnO₃ or SnO₂, from the density at the nucleus by a straight line that is fitted to the measured shifts of 27 sites. How well it ranks similar crystals hasn't been tested.", "Spin–orbit coupling is left out, which can move the gradients at and beside Sn. In our tests it moved some heavy elements' by next to nothing, and Bi's in Bi₂Se₃ by over half.", "Where the asymmetry is near 1, the signs and Vzz's axis say little.", "The remaining notes are on the crystal's structure and ground state.", "r²SCAN puts Cu's and Ag's filled d levels too high, so such a compound's gap is typically 0.6 to 1.1 eV too narrow, and can close."], "caution": "The crystal's structure or ground state is in some doubt; see the notes after the results.", "structure": {"cell": {"a": 8.185, "b": 3.919, "c": 8.803, "beta": 104.96}, "sites": [["Cu", "2e", 0.0794, 0.25, 0.0819], ["Sc", "2e", 0.6763, 0.25, 0.6658], ["Sn", "2e", 0.1963, 0.25, 0.7407], ["Se", "2e", 0.1046, 0.25, 0.3661], ["Se", "2e", 0.5601, 0.25, 0.3437], ["Se", "2e", 0.7626, 0.25, 0.9809]], "relaxed_in": "r²SCAN", "starting_structure": "a calculated one from the Open Quantum Materials Database"}, "values": {"sites": {"Sn": {"isomer_shift_mm_per_s": 3.95, "quadrupole_splitting_mm_per_s": 0.29, "Vzz_1e21_V_per_m2": -3.14, "asymmetry": 0.88, "Vzz_axis": "along b"}}}, "ground_state": {"method": "r²SCAN", "program": "dft", "energy_above_hull_meV_per_atom": 51, "magnetic_order": "none"}, "notes_on_the_results": {"notes": ["By Löwdin's projections, Sn's valence shell holds 1.93 s and 1.58 p electrons, of which the p orbital along the axis of Vzz holds 0.54 electrons, and the two across it 0.52 each on average. These counts move charge from anions to cations, so they compare only between sites with like neighbours, and to about 0.03 electron. In our tests an imbalance of under 0.2 electron followed the gradient poorly. In a few test crystals an s electron was worth about +3.6 mm/s of shift, and a p electron −0.4.", "The remaining notes are on the crystal's structure and ground state.", "The crystal's relaxation moved far from the starting structure."]}, "run_times": {"this_property": ["r²SCAN single point with electric field gradients (12 atoms, 150 k-points): 37 s on 4 vCPUs (Intel Xeon).", "r²SCAN single point (12 atoms, 150 k-points): 52 s on 4 vCPUs (Intel Xeon).", "Together these used 5.9 vCPU-minutes."]}}